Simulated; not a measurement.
{"formula": "(NH4)2Co[B6O7(OH)6]2·4H2O", "space_group": "P-1", "property": "magnetic ordering temperature, exchange couplings and magnons", "method": {"name": "r²SCAN+U+rVV10 (U = 2.3 eV on Co) fit to collinear orders' energies, with a classical Monte Carlo", "program": "The DFT code and UppASD 6.0.2", "known_error": "On oxides and fluorides with a U it was mostly too low, and came within a quarter of the measured ordering temperature for 7 of 9 in our first test but only 1 of 11 in a second, where it gave 0.1 to 2 times the measured one, and it was far too high for a ferromagnetic iodide."}, "notes": ["These values belong to the calculated collinear order, which may well not be the real one, and another order would have others.", "The couplings are from the energies of collinear orders, with the relaxed crystal held. 12 runs were made, in cells of up to 146 atoms. The k-meshes have 12 points.", "The remaining notes are on the crystal's structure and ground state.", "In our tests on oxides, the gap in r²SCAN with a U missed measured ones by 0.5 eV on average, and was about as often too wide as too narrow.", "r²SCAN+U+rVV10 can choose the wrong magnetic order, or give one to a crystal that really has none."], "caution": "The crystal's structure or ground state is in some doubt; see the notes after the results.", "structure": {"cell": {"a": 7.379, "b": 7.773, "c": 10.872, "alpha": 107.99, "beta": 95.66, "gamma": 89.71}, "sites": [["N", "2i", 0.2722, 0.6375, 0.5982], ["H", "2i", 0.0321, 0.3514, 0.0336], ["H", "2i", 0.1259, 0.0367, 0.6031], ["H", "2i", 0.1145, 0.2966, 0.2592], ["H", "2i", 0.1367, 0.9625, 0.7883], ["H", "2i", 0.1682, 0.6319, 0.6529], ["H", "2i", 0.1991, 0.2689, 0.7782], ["H", "2i", 0.2192, 0.6779, 0.5198], ["H", "2i", 0.2805, 0.1865, 0.1094], ["H", "2i", 0.2804, 0.4578, 0.864], ["H", "2i", 0.3125, 0.9665, 0.8807], ["H", "2i", 0.3256, 0.5112, 0.5644], ["H", "2i", 0.3751, 0.7277, 0.6495], ["H", "2i", 0.3917, 0.4286, 0.0697], ["H", "2i", 0.3902, 0.2916, 0.6339], ["Co", "1a", 0, 0, 0], ["B", "2i", 0.1063, 0.5602, 0.2879], ["B", "2i", 0.1272, 0.892, 0.3519], ["B", "2i", 0.1677, 0.6968, 0.1159], ["B", "2i", 0.3333, 0.0087, 0.2075], ["B", "2i", 0.3588, 0.1416, 0.4464], ["B", "2i", 0.4586, 0.7576, 0.0395], ["O", "2i", 0.0175, 0.7506, 0.0403], ["O", "2i", 0.0558, 0.0505, 0.6775], ["O", "2i", 0.0858, 0.4091, 0.3255], ["O", "2i", 0.1172, 0.5466, 0.1601], ["O", "2i", 0.1194, 0.7231, 0.3825], ["O", "2i", 0.1876, 0.9165, 0.8602], ["O", "2i", 0.2053, 0.115, 0.1479], ["O", "2i", 0.2255, 0.8598, 0.2304], ["O", "2i", 0.2288, 0.0267, 0.4599], ["O", "2i", 0.2849, 0.3651, 0.7807], ["O", "2i", 0.3237, 0.638, 0.0401], ["O", "2i", 0.411, 0.2985, 0.0456], ["O", "2i", 0.422, 0.123, 0.329], ["O", "2i", 0.4341, 0.2815, 0.55], ["O", "2i", 0.4674, 0.9316, 0.1177]], "relaxed_in": "r²SCAN+U+rVV10 (U = 2.3 eV on Co)", "starting_structure": "a measured one from the Crystallography Open Database"}, "values": {"curie_temperature_K": null}, "ground_state": {"method": "r²SCAN+U+rVV10", "program": "dft", "energy_above_hull_meV_per_atom": 0, "magnetic_order": "ferromagnetic", "kind_of_order_is_decided_in_this_method": false}, "notes_on_the_results": {"notes": ["They are fitted to E = −Σ J e·e over pairs of unit vectors, so a positive J favours parallel spins. There are 3 couplings, out to 10.9 Å, which take in those of longer bonds. Of the couplings, 1 is too small to tell from none, and taken as none. The fit misses the energies by 0.00 meV per spin, where those energies span 0.00 meV per spin. The spins are Co 3.0 μB, by the orders' net moments.", "No coupling reaches 0.01 meV, so its spins are as good as free, and there are no values.", "The remaining notes are on the crystal's structure and ground state.", "The magnetic order is undecided, since the lowest states are too close to rank with confidence. The spins lie 7.4 Å or more apart and hardly couple, so they would be paramagnetic at all but the lowest temperatures."]}, "run_times": {"this_property": ["r²SCAN+U+rVV10 single point, 12 runs (146 atoms, 12 k-points, spin-polarised): 21 to 77 s each on 16 vCPUs, summing to 9.2 min."]}}